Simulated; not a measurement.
{"formula": "Cu2MgSiSe4", "space_group": "Pmn2_1", "property": "point defect", "of": {"defect": "Mg on Si's site"}, "method": {"name": "HSE06 supercell at one k-point, with the atoms relaxed from where r²SCAN left them after a search in PBEsol, and corrected for its size, with r²SCAN's changes of energy in a larger supercell of 160 atoms", "program": "VASP 6.6.1, with our DFT code for the band gap and the permittivities, and pydefect 0.10.1 for the correction", "known_error": "This sort of defect wasn't checked systematically, but donors' levels deeper than 0.1 eV were 0.3 eV from measured ones on average, and anion vacancies' 0.5 eV; those tests had no larger supercell and no relaxation in the hybrid."}, "notes": ["Charges from +2 to −2 were calculated, in a supercell of 64 atoms whose images lie 12.3 Å apart. There, at one mean-value k-point, away from Γ, VASP relaxed 24 defect structures with PBEsol, and then, with r²SCAN, the best at each charge that the defect held. A relaxation stops, often at its first step in the second functional, once it is predicted to gain under 4 meV more in the first or 8 meV in the second, and that gain is counted. One that runs out of steps may have up to 50 meV left. The size correction (after Kumagai and Oba) uses a static permittivity of 8.8 to 9.3 by axis.", "This Mg has no valence electron left to give once the defect's charge is −2, so at 0 the further holes are on the host's atoms. Only the nearest neighbours are listed, so longer bonds may be left out.", "The remaining notes are on the crystal's structure and ground state.", "r²SCAN puts Cu's and Ag's filled d levels too high, so such a compound's gap is typically 0.6 to 1.1 eV too narrow, and can close."], "caution": "Some of these results are doubtful; see the notes after them.", "values": {"host_band_gap_eV": 2.18, "stable_charges": [0, -1, -2], "further_charges_may_be_stable": true, "transition_levels": [{"charges": "0/-1", "above_valence_band_eV": null, "below_conduction_band_eV": null}, {"charges": "-1/-2", "above_valence_band_eV": null, "below_conduction_band_eV": null}]}, "structure": {"cell": {"a": 7.955, "b": 6.782, "c": 6.514}, "sites": [["Cu", "4b", 0.2474, 0.177, 0], ["Mg", "2a", 0, 0.3461, 0.4889], ["Si", "2a", 0, 0.6764, 0.9913], ["Se", "2a", 0, 0.3533, 0.8868], ["Se", "2a", 0, 0.6967, 0.344], ["Se", "4b", 0.2315, 0.8409, 0.8678]], "relaxed_in": "r²SCAN", "starting_structure": "a measured one from the Crystallography Open Database"}, "ground_state": {"method": "r²SCAN", "program": "our DFT code", "energy_above_hull_meV_per_atom": 14, "magnetic_order": "none"}, "notes_on_the_results": {"notes": ["VASP then relaxed the perfect cell and four of the defect's structures in HSE06, on the same lattice. The perfect cell's atoms moved by up to 0.02 Å, which gained 0.08 eV, and the defect's structures were given the same moves beforehand. The valence-band top is the perfect cell's highest level, moved by r²SCAN's step from its k-point to the true top. The gap of 2.18 eV is HSE06's by our DFT code on r²SCAN's structure, plus the 0.08 eV by which relaxing widened it at the cell's k-point.", "A carrier is widely spread in the hybrid. In so small a cell its exchange with itself and the size correction then make its level too deep, so that isn't settled. In our tests such acceptors came out 0.15 to 0.35 eV deeper than measured.", "A charge of +1 isn't counted, since its last carriers are probably the band's own, which only so small a cell holds near the defect.", "With r²SCAN, VASP also relaxed the states that are stable or nearly so in a larger supercell, of 160 atoms whose images lie 15.9 Å apart, and corrected them likewise. That changed their energies by +0.02 eV at +1, +0.04 eV at 0, +0.02 eV at −1 and −0.01 eV at −2. HSE06 wasn't run in that cell, and its energies at those charges are given the same changes.", "As the Fermi level rises through the gap, the defect's charge seems to go from +1 to 0, then −1, then −2. (+1/0) isn't settled, and came out 0.16 eV above the valence-band top and 2.02 eV below the conduction-band bottom. (0/−1) isn't settled, and came out 0.26 eV above the valence-band top and 1.92 eV below the conduction-band bottom. (−1/−2) isn't settled, and came out 0.67 eV above the valence-band top and 1.51 eV below the conduction-band bottom.", "Counting from the valence-band top, the study from r²SCAN's energies, in HSE06's gap of 2.10 eV on r²SCAN's structure, has (0/−1) at 0.10 eV; (−1/−2) at 0.47 eV.", "At a charge of −2, it has 4 Se at 2.50 Å, where Si had 4 Se at 2.28 Å. At a charge of −1, with one unpaired electron and 42% of the atoms' spin on two Se and four Cu, it has 4 Se at 2.50 Å, where Si had 4 Se at 2.28 Å. At a charge of 0, it has 4 Se at 2.51 Å, where Si had 4 Se at 2.28 Å. At a charge of +1, with one unpaired electron, it has 4 Se at 2.49 to 2.53 Å, where Si had 4 Se at 2.28 Å.", "The defect's own relaxation in HSE06 gained 0.05 eV at +1, 0.01 eV at 0, 0.01 eV at −1 and 0.01 eV at −2. At a charge of +1, 0 and −1 a carrier has a wide orbital, which in so small a cell gains up to 0.09 eV too much by exchange with itself, so it may be bound that much less.", "The following capture's numbers are only for information, and aren't settled, since its level isn't. At a charge of −1 the defect can capture an electron from the conduction-band bottom, which frees 1.51 eV. The atoms then move, by 0.7 amu^½ Å in mass-weighted distance, and give 0.07 eV to phonons, so the emission peaks at 1.45 eV. Of that relaxation, 0.05 eV is the correction for the cell's size, mostly for the ions' polarisation beyond it. The motion and its forces are only those within the cell. They relax too little within the cell for the phonons' energy to be told from noise, but by a classical estimate the band is 0.14 eV wide at half its height at 300 K. As it came, that energy is 31 meV, for a Huang–Rhys factor of 2.1, which is only for information. The two states' parabolas cross 8.1 eV up, which is the classical barrier to capture without light. Any error in HSE06's gap passes into these energies.", "In r²SCAN another spin lay about as low at a charge of 0. The hybrid wasn't run with that spin, so such a charge may be more stable than it seems here."]}, "run_times": {"this_property": ["Our DFT code, r²SCAN single point (16 atoms, 36 k-points): 23 s on 4 vCPUs (AMD EPYC).", "Our DFT code, HSE06 single point with band energies (16 atoms, 54 k-points, bands at 5 k-points): 5.0 min on 16 vCPUs (AMD EPYC).", "Our DFT code, r²SCAN single point with band energies (16 atoms, 54 k-points, bands at 4 k-points): 20 s on 4 vCPUs (AMD EPYC).", "Our DFT code, r²SCAN DFPT Γ-point phonons, permittivity and Born charges with their ground state (16 atoms, 72 k-points, further k-points of its own for the field's response): 10 min on 4 vCPUs (Intel Xeon 6975P-C).", "pydefect, finite-size charge corrections, 27 runs: 2 to 5 s each on 4 vCPUs, summing to 74 s.", "Its runs, timed or not, include those on the perfect crystal, and the semilocal search for the defect's structures."]}}